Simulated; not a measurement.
{"material": "Sb(0001) on BaO(001) (rock salt structure)", "family": "metal films on ceramics with which they would react", "design": {"metal": "Sb(0001)", "substrate": "BaO(001)"}, "interface": "Sb(0001) on BaO(001) (rock salt structure)", "metal_structure": "α-arsenic", "model": "A clean film on a clean face, at 0 K. It is strained to a common cell with at least six of its atoms to a layer, and never to a smaller one or a multiple of that, even where the two lattices match, so it usually meets the face at many different sites. The work of adhesion is the work to part them, or twice the metal's surface energy if that is less. The contact angle follows from it by the Young–Dupré equation.", "method": "r²SCAN+rVV10 with PAW at 450 eV, in the DFT code. The learned potential PET-MAD searched for the face's reconstruction and the film's placing, and DFT relaxed the lowest that it found, with the ceramic's lower half held and the film's outer layers rigid. There is no dipole correction. The metal's surface energy is for the film's own strain, by r²SCAN+rVV10, with its own PAW datasets and a smooth cutoff centred on 300 eV. The crystal was strained in the plane as the film is, and its planes' spacing was relaxed. A slab of eight such planes, with one cell in the plane and so no room to reconstruct, was relaxed along its normal, and counted from that crystal. Left free, its planes had moved sideways by under 0.5 Å. With no strain that method gives 0.29 J/m², against 0.30 at 450 eV in the DFT code. Each material's crystal, the ceramic's surface energy and an insulator's band edges were calculated once beforehand, and aren't among this design's timed runs. The crystals and edges are from the DFT code, and a surface energy whose method isn't given above is from the DFT code.", "check_against_measurements": {"summary": "This method failed its check. On 45 pairs that would react, changes in the work of adhesion were 1.3 J/m² from those of liquid drops, mostly read at second hand, where 0.45 was allowed and predicting none gives 0.94. Under half of the large changes had the right sign. The drops' works were divided by 0.78, for temperature. A real drop lies on the products of its reaction, while this film lies on the unreacted crystal. The angle was not scored, and the height and any barrier are unchecked.", "properties": {}}, "caution": "Some of these results are doubtful; see the notes after them.", "work_of_adhesion_J_per_m2": 0.44, "work_to_part_J_per_m2": 0.44, "work_to_part_before_sides_relax_J_per_m2": 0.71, "work_to_part_by_PET_MAD_J_per_m2": 0.28, "given_back_as_sides_relax_J_per_m2": {"film": 0.06, "ceramic": 0.2}, "contact_angle_degrees": 74, "metal_surface_energy_J_per_m2": 0.35, "ceramic_surface_energy_mean_of_both_faces_J_per_m2": 0.56, "first_layer_above_highest_ceramic_atom_angstrom": 2.44, "first_layer_to_nearest_ceramic_atom": {"Sb–Ba": {"least_angstrom": 3.77, "mean_angstrom": 3.91, "film_atoms": 7, "film_atoms_near_the_least": 7, "near_means_within_angstrom": 0.35}, "Sb–O": {"least_angstrom": 2.01, "mean_angstrom": 3.47, "film_atoms": 7, "film_atoms_near_the_least": 1, "near_means_within_angstrom": 0.35}}, "in_the_top_angstrom_of_a_cell_of_the_bare_face": "1 Ba and 1 O", "area_angstrom2": 121.8, "film_principal_strains": [0.041, 0.0303], "angle_as_laid_between_film_shortest_in_plane_bond_and_face_shortest_repeat_degrees": 0.0, "k_mesh": [4, 2, 1], "electron_barrier_with_HSE06_edges_eV": 2.19, "ceramic_HSE06_gap_on_its_mesh_eV": 3.27, "barrier_range_over_the_middle_atoms_eV": 1.17, "barrier_definition": "The bulk's HSE06 conduction edge, lined up on the electrostatic potential at the slab's middle atoms, less the slab's r²SCAN+rVV10 Fermi level. The range is the span of those atoms' line-ups. That span is between single sites of a thin, relaxed slab, and isn't the mean's error. In 173 test designs the innermost atoms alone moved the mean by at most about 0.25 eV.", "bulk_HSE06_and_r2SCAN_edges_seconds_on_16_CPUs": 16, "crystals": ["Sb is indexed in R-3m, with a = 4.328 Å, c = 11.344 Å, as DFT relaxed it. It started from the Crystallography Open Database's entry 9009655, which PET-MAD relaxed first."], "structure_relaxed_by_PET_MAD": {"cell_angstrom": [[-7.803, 0.0, 0.0], [-3.902, -15.607, 0.0], [0.0, 0.0, 28.851]], "elements": ["Ba", "Ba", "Ba", "Ba", "Ba", "Ba", "Ba", "Ba", "O", "O", "O", "O", "O", "O", "O", "O", "Ba", "Ba", "Ba", "Ba", "Ba", "Ba", "Ba", "Ba", "O", "O", "O", "O", "O", "O", "O", "O", "Ba", "Ba", "Ba", "Ba", "Ba", "Ba", "Ba", "Ba", "O", "O", "O", "O", "O", "O", "O", "O", "Sb", "Sb", "Sb", "Sb", "Sb", "Sb", "Sb", "Sb", "Sb", "Sb", "Sb", "Sb", "Sb", "Sb", "Sb", "Sb", "Sb", "Sb", "Sb", "Sb", "Sb", "Sb", "Sb", "Sb", "Sb", "Sb", "Sb", "Sb", "Sb", "Sb", "Sb", "Sb", "Sb", "Sb", "Sb", "Sb", "Sb", "Sb", "Sb", "Sb", "Sb", "Sb"], "positions_angstrom": [[-5.854, -9.758, 5.5], [-5.854, -5.856, 5.5], [-5.854, -1.955, 5.5], [-9.756, -9.758, 5.5], [-1.952, -5.856, 5.5], [-1.952, -1.955, 5.5], [-5.854, -13.66, 5.5], [-9.756, -13.66, 5.5], [-7.83, -7.819, 5.596], [-7.83, -3.918, 5.596], [-0.027, -0.016, 5.596], [-3.928, -7.819, 5.596], [-3.928, -3.918, 5.596], [-3.928, -0.016, 5.596], [-7.83, -11.721, 5.596], [-3.928, -11.721, 5.596], [-7.803, -11.705, 8.231], [-7.803, -7.803, 8.231], [-7.803, -3.902, 8.231], [-3.902, -11.705, 8.231], [-3.902, -7.803, 8.231], [-3.902, -3.902, 8.231], [-3.902, 0.0, 8.231], [0.0, 0.0, 8.231], [-5.852, -9.754, 8.231], [-5.852, -5.852, 8.231], [-5.852, -1.951, 8.231], [-9.754, -9.754, 8.231], [-1.951, -5.852, 8.231], [-1.951, -1.951, 8.231], [-5.852, -13.656, 8.231], [-9.754, -13.656, 8.231], [-5.786, -9.874, 11.097], [-5.776, -5.739, 11.105], [-5.825, -1.897, 11.044], [-9.854, -9.873, 11.113], [-2.044, -5.743, 11.113], [-1.907, -1.934, 11.05], [-5.82, -13.721, 11.048], [-9.713, -13.684, 11.044], [-7.982, -7.797, 11.815], [-7.897, -4.011, 10.821], [-11.745, -15.649, 10.839], [-4.024, -7.782, 10.819], [-3.956, -3.92, 10.867], [-7.848, -15.548, 10.838], [-7.889, -11.562, 10.82], [-3.962, -11.679, 10.862], [-11.563, -18.88, 14.325], [-7.726, -16.752, 14.441], [-11.628, -14.496, 14.436], [-11.582, -23.424, 13.808], [-15.575, -21.186, 14.418], [-11.573, -27.97, 14.332], [-15.579, -25.67, 14.42], [-9.019, -18.942, 15.892], [-12.91, -16.74, 15.858], [-9.01, -14.506, 15.859], [-8.798, -23.424, 15.917], [-12.859, -21.23, 15.503], [-16.826, -27.911, 15.89], [-12.869, -25.618, 15.513], [-14.248, -18.972, 18.059], [-10.346, -16.742, 18.059], [-6.444, -14.513, 18.059], [-14.248, -23.431, 18.059], [-10.346, -21.201, 18.059], [-14.248, -27.89, 18.059], [-10.346, -25.66, 18.059], [-11.646, -18.972, 19.57], [-7.745, -16.742, 19.57], [-11.646, -14.513, 19.57], [-11.646, -23.431, 19.57], [-15.548, -21.201, 19.57], [-11.646, -27.89, 19.57], [-15.548, -25.66, 19.57], [-9.045, -18.972, 21.841], [-12.947, -16.742, 21.841], [-9.045, -14.513, 21.841], [-9.045, -23.431, 21.841], [-12.947, -21.201, 21.841], [-16.849, -27.89, 21.841], [-12.947, -25.66, 21.841], [-14.248, -18.972, 23.351], [-10.346, -16.742, 23.351], [-6.444, -14.513, 23.351], [-14.248, -23.431, 23.351], [-10.346, -21.201, 23.351], [-14.248, -27.89, 23.351], [-10.346, -25.66, 23.351]]}, "structure_relaxed_by_DFT": {"cell_angstrom": [[-7.803, 0.0, 0.0], [-3.902, -15.607, 0.0], [0.0, 0.0, 28.851]], "elements": ["Ba", "Ba", "Ba", "Ba", "Ba", "Ba", "Ba", "Ba", "O", "O", "O", "O", "O", "O", "O", "O", "Ba", "Ba", "Ba", "Ba", "Ba", "Ba", "Ba", "Ba", "O", "O", "O", "O", "O", "O", "O", "O", "Ba", "Ba", "Ba", "Ba", "Ba", "Ba", "Ba", "Ba", "O", "O", "O", "O", "O", "O", "O", "O", "Sb", "Sb", "Sb", "Sb", "Sb", "Sb", "Sb", "Sb", "Sb", "Sb", "Sb", "Sb", "Sb", "Sb", "Sb", "Sb", "Sb", "Sb", "Sb", "Sb", "Sb", "Sb", "Sb", "Sb", "Sb", "Sb", "Sb", "Sb", "Sb", "Sb", "Sb", "Sb", "Sb", "Sb", "Sb", "Sb", "Sb", "Sb", "Sb", "Sb", "Sb", "Sb"], "positions_angstrom": [[-5.854, -9.758, 5.5], [-5.854, -5.856, 5.5], [-5.854, -1.955, 5.5], [-9.756, -9.758, 5.5], [-1.952, -5.856, 5.5], [-1.952, -1.955, 5.5], [-5.854, -13.66, 5.5], [-9.756, -13.66, 5.5], [-7.83, -7.819, 5.596], [-7.83, -3.918, 5.596], [-0.027, -0.016, 5.596], [-3.928, -7.819, 5.596], [-3.928, -3.918, 5.596], [-3.928, -0.016, 5.596], [-7.83, -11.721, 5.596], [-3.928, -11.721, 5.596], [-7.803, -11.705, 8.231], [-7.803, -7.803, 8.231], [-7.803, -3.902, 8.231], [-3.902, -11.705, 8.231], [-3.902, -7.803, 8.231], [-3.902, -3.902, 8.231], [-3.902, 0.0, 8.231], [0.0, 0.0, 8.231], [-5.852, -9.754, 8.231], [-5.852, -5.852, 8.231], [-5.852, -1.951, 8.231], [-9.754, -9.754, 8.231], [-1.951, -5.852, 8.231], [-1.951, -1.951, 8.231], [-5.852, -13.656, 8.231], [-9.754, -13.656, 8.231], [-5.76, -9.87, 11.055], [-5.765, -5.74, 11.054], [-5.862, -1.913, 11.014], [-9.844, -9.864, 11.057], [-2.034, -5.743, 11.059], [-1.952, -1.909, 11.012], [-5.853, -13.692, 11.013], [-9.739, -13.691, 11.013], [-7.965, -7.814, 11.827], [-7.825, -4.031, 10.831], [-11.716, -15.656, 10.837], [-3.981, -7.835, 10.826], [-3.924, -3.941, 10.858], [-7.808, -15.589, 10.838], [-7.837, -11.616, 10.83], [-3.925, -11.692, 10.86], [-11.593, -18.887, 14.29], [-7.74, -16.749, 14.373], [-11.64, -14.501, 14.371], [-11.572, -23.428, 13.817], [-15.532, -21.171, 14.372], [-11.594, -27.968, 14.296], [-15.529, -25.684, 14.374], [-9.028, -18.956, 15.842], [-12.931, -16.724, 15.818], [-9.03, -14.523, 15.82], [-8.868, -23.425, 15.794], [-12.87, -21.188, 15.572], [-16.831, -27.898, 15.844], [-12.871, -25.666, 15.58], [-14.245, -18.969, 17.984], [-10.343, -16.74, 17.984], [-6.442, -14.51, 17.984], [-14.245, -23.428, 17.984], [-10.343, -21.199, 17.984], [-14.245, -27.887, 17.984], [-10.343, -25.658, 17.984], [-11.644, -18.969, 19.494], [-7.742, -16.74, 19.494], [-11.644, -14.51, 19.494], [-11.644, -23.428, 19.494], [-15.545, -21.199, 19.494], [-11.644, -27.887, 19.494], [-15.545, -25.658, 19.494], [-9.043, -18.969, 21.766], [-12.944, -16.74, 21.766], [-9.043, -14.51, 21.766], [-9.043, -23.428, 21.766], [-12.944, -21.199, 21.766], [-16.846, -27.887, 21.766], [-12.944, -25.658, 21.766], [-14.245, -18.969, 23.276], [-10.343, -16.74, 23.276], [-6.442, -14.51, 23.276], [-14.245, -23.428, 23.276], [-10.343, -21.199, 23.276], [-14.245, -27.887, 23.276], [-10.343, -25.658, 23.276]]}, "notes_on_the_results": {"warnings": ["The ceramic's top, from which the height is taken, is at its highest O, and 0.87 Å above the bare face's. Of the atoms in its outer 1 Å, 1 of 8 O has risen by 0.97 Å and 3 of 8 Ba have risen by 0.10 to 0.11 Å. The rest have kept their heights within 0.1 Å.", "To fit the cell, the film's area is enlarged by over 5%. The metal's surface energy is that strained film's. The comparison with measurements used unstrained ones, so it doesn't test this one.", "The work to part, the contact angle and any cap on the work of adhesion are the strained film's too. A thick film or a drop would shed the strain, and its values would need a less strained cell.", "By PET-MAD's energies of known phases, these two would react, by 0.06 eV an atom. This is their contact before any new phase has grown."]}, "run_times": ["search of a film's placings with PET-MAD (90 atoms): 57 s on 16 vCPUs (AMD EPYC).", "r²SCAN+rVV10 relaxation of a slab, 5 runs (42 to 90 atoms): 40 to 439 s each on 16 vCPUs (Intel Xeon).", "r²SCAN+rVV10 levels of a slab (90 atoms): 103 s on 16 vCPUs (Intel Xeon).", "r²SCAN+rVV10 relaxation of a metal's crystal and slab, 4 runs (8 atoms): 15 to 75 s each on 16 vCPUs (AMD EPYC, Intel Xeon)."]}